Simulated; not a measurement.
{"formula": "TiTaCu2Ge4", "space_group": "P4mm", "property": "relaxed structure and formation energy", "method": {"name": "r²SCAN", "program": "dft", "known_error": "On alloys and other crystals with few anions or none in our tests, it missed measured formation enthalpies by 0.05 eV per atom and volumes by 1.5% on average. Its competing phases and elements may have used any of our builds. Put on one zero, their energies agreed within 0.13 meV per atom in nine of ten, but about one magnetic run in fifty ended in another state."}, "notes": ["A learned potential took the relaxation's first steps, and DFT finished it. No distortion of lower symmetry was looked for, except any that an order of spins or orbitals brings, so the crystal may be unstable against one.", "The values with spin–orbit coupling rest on a further run, with no atom moved. All the others leave it out.", "The hull is built from a list of measured and predicted phases of these elements, in the same method. Most of those were relaxed by a learned potential and then loosely by DFT, which in a few left the potential's cell as it was.", "In our tests the cohesive energies of 22 transition metals missed by 0.4 eV per atom on average, and a compound carries its elements' errors in proportion.", "The states at the Fermi level are averaged over about 0.1 eV.", "A label such as Ge1 counts that element's sites, in the structure's order.", "Our list of phases has no other structure of this formula, so none was compared."], "values": {"formation_energy_eV_per_atom": -0.265, "energy_above_hull_meV_per_atom": 8, "cohesive_energy_eV_per_atom": 4.76, "band_gap_eV": 0.0, "states_at_fermi_level_per_eV_per_atom": 0.18, "unenhanced_sommerfeld_coefficient_mJ_per_K2_per_mol_of_atoms": 0.42, "density_g_per_cm3": 8.99, "volume_Å3_per_atom": 14.93, "magnetic_order": "none", "formation_energy_with_spin_orbit_eV_per_atom": -0.263, "band_gap_with_spin_orbit_eV": 0.0, "states_at_fermi_level_with_spin_orbit_per_eV_per_atom": 0.18, "dimensions_of_bonding": 3, "is_polar": true, "nearest_neighbours_Å": {"Cu–Ge": 2.46, "Ge–Ge": 2.59, "Ti–Ge": 2.69, "Ta–Ge": 2.71}, "neighbours": {"Ti": "8 Ge (4 at 2.69 and 4 at 2.74 Å) and 4 Cu at 2.99 Å [distorted cuboctahedron]", "Ta": "8 Ge (4 at 2.71 and 4 at 2.76 Å) and 4 Cu at 3.06 Å [distorted cuboctahedron]", "Cu": "4 Ge at 2.46 Å, 4 Cu at 2.59 Å, 2 Ti at 2.99 Å and 2 Ta at 3.06 Å [cuboctahedron]", "Ge1": "4 Cu at 2.46 Å and 4 Ta at 2.71 Å", "Ge2": "4 Cu at 2.46 Å and 4 Ti at 2.69 Å", "Ge3": "4 Ge at 2.59 Å, 2 Ti at 2.74 Å and 2 Ta at 2.76 Å"}, "shortest_distances_of_other_pairs_Å": {"Ti–Ti": 3.66, "Ta–Ta": 3.66}, "lowest_mixture_of_other_formulas": [{"formula": "TiCuGe", "space_group": "I4/mmm", "share_of_atoms": 0.375, "formation_energy_eV_per_atom": -0.483, "structure_is_by_analogy": true}, {"formula": "Ta5Cu4Ge4", "space_group": "I4/m", "share_of_atoms": 0.325, "formation_energy_eV_per_atom": -0.282, "structure_is_by_analogy": true}, {"formula": "Ge", "share_of_atoms": 0.275}, {"formula": "Cu", "share_of_atoms": 0.025}], "energy_above_that_mixture_meV_per_atom": 8}, "structure": {"cell": {"a": 3.66, "c": 8.917}, "sites": [["Ti", "1a", 0, 0, 0], ["Ta", "1b", 0.5, 0.5, 0.4593], ["Cu", "2c", 0.5, 0, 0.7342], ["Ge", "1a", 0, 0, 0.5505], ["Ge", "1b", 0.5, 0.5, 0.9188], ["Ge", "2c", 0.5, 0, 0.2282]], "relaxed_in": "r²SCAN", "before_relaxation": {"source": "a calculated one from the Open Quantum Materials Database", "space_group": "P4mm", "cell": {"a": 3.692, "c": 8.948}, "sites": [["Ti", "1a", 0, 0, 0], ["Ta", "1b", 0.5, 0.5, 0.4591], ["Cu", "2c", 0.5, 0, 0.7345], ["Ge", "1a", 0, 0, 0.5482], ["Ge", "1b", 0.5, 0.5, 0.9214], ["Ge", "2c", 0.5, 0, 0.2276]]}}, "notes_on_the_results": {"notes": ["The formation energy is relative to ω-Ti (lower in r²SCAN than its usual form), bcc Ta, fcc Cu and diamond Ge.", "No lower state came from starting with parallel or opposed spins."]}, "run_times": {"relaxation_and_ground_state": ["The learned potential PET-MAD, first guess at the structure, which DFT may not use (8 atoms): 9 s on 4 vCPUs (AMD EPYC).", "r²SCAN single point, 9 runs: from 15 s (8 atoms, 256 k-points, light settings) to 50 s (16 atoms, 128 k-points, spin-polarised, light settings) on 4 vCPUs (Intel Xeon), summing to 4.5 min.", "r²SCAN single point (16 atoms, 128 k-points, spin-polarised, light settings): 10 s on 16 vCPUs (AMD EPYC).", "r²SCAN relaxation (8 atoms, 294 k-points, 5 steps): 27 s on 4 vCPUs (Intel Xeon).", "r²SCAN single point with band energies (8 atoms, 384 k-points, bands at 178 k-points): 69 s on 4 vCPUs (Intel Xeon).", "r²SCAN single point with density of states (8 atoms, 144 k-points, 1,152-point k-mesh for the density of states): 27 s on 4 vCPUs (Intel Xeon).", "r²SCAN+SOC single point with density of states (8 atoms, 144 k-points, 1,152-point k-mesh for the density of states): 18 s on 16 vCPUs (AMD EPYC).", "Together these used 34 vCPU-minutes."]}}